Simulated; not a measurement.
{"material": "V₅Si₃ on AlGaAs₂(110)", "family": "metallic compounds on III–V and II–VI semiconductors", "design": {"semiconductor": "AlGaAs2", "face": "(110)", "contact": "V5Si3"}, "name": "V₅Si₃ on AlGaAs₂(110)", "semiconductor": "AlGaAs2", "semiconductor_face": "(110)", "contact": "V5Si3", "contact_structure": "relaxed from COD 1539602", "contact_space_group": "I4/mcm", "spin": "none, so any magnetic order is left out", "terminating_element": null, "segregated_element": null, "method": "Periodic cells of alternating semiconductor and contact, each with two interfaces and its own orientation of the contact, which takes the strain. The learned potential PET-MAD chose each cell's endings and arrangement. Our DFT code then relaxed all but the semiconductor's middle in r²SCAN (with that build's own PAW datasets, at 480 eV). That build's own runs of the bulk crystals set its energies and levels against tables of the crystals' lattices, energies of formation and HSE06 band edges. Those tables and the comparison with measurements were made beforehand, with older builds of our DFT code. A barrier joins r²SCAN's Fermi level to the bulk's HSE06 band edges through the electrostatic potential in that middle, with spin–orbit coupling in the valence edge. It and the interface energy are means of the cell's two interfaces. The interface energy is against the bulk semiconductor and the strained contact, whose strain energy is the learned potential's, at the chemical potentials given, which are in the middle of any range that is left free, and against the pure element for any added atoms. That with no reservoir has each cell at the potentials that favour it least, of those that the two crystals allow with the difference between the two mixed elements held as given. A relaxation has settled once its forces are under 0.12 eV/Å and the next step promises under 0.03 eV, or once they are under 0.35 eV/Å and two steps have gained under 0.03 eV.", "check_against_measurements": {"summary": "This method failed its comparison with measurements on such contacts. Against 47 published barriers of cleanly laid contacts on III–V crystals, nearly all pure metals and two on an antimony-covered face, it was 0.30 eV off (root mean square), and 0.19 eV too low on average. The difference between two contacts on one crystal was 0.22 eV off, which is worse than the 0.17 eV of predicting none, though the difference between two semiconductors under one metal did beat that. These compounds, the ordered alloys and interface energies are unchecked. So these values are this method's, and aren't known to be a real contact's.", "properties": {}}, "notes": ["with one cell, the barrier is that of the arrangement found, and another search could give a different one", "arsenic's chemical potential is against its layers as r²SCAN relaxed them, which lie much further apart than in grey arsenic", "every interface is clean and at 0 K; the search lets the outer 3 to 4 Å of each crystal mix, which for a reactive metal can take up most or all of the contact, as that may be only 11 Å thick", "the search is short and can miss the lowest arrangement, and the barriers have no image lowering or band bending", "the k-mesh is shifted to leave out the zone's centre, so states at a band's very edge aren't sampled; a negative barrier means that the Fermi level lies in the band, and its size is rough", "VASP supplied the band edges' small steps from the k-mesh to the true extrema, and the spin–orbit shift", "the two mixed elements' chemical potentials differ as the energies of formation of AlAs and GaAs do, or as nearly as the contact allows", "AlGaAs₂ is an ordered crystal, which stands for the alloy with equal parts", "a parent compound's calculated gap is 0.2 to 0.4 eV too narrow, so this crystal's is probably narrower than the real alloy's"], "electron_barrier_eV": 0.88, "hole_barrier_eV": 0.86, "hse06_band_gap_eV": 1.74, "interface_energy_J_per_m2": 1.64, "interface_energy_with_no_reservoir_J_per_m2": 2.01, "values_are": "means over the cells", "cells_without_a_result": 0, "barrier_standard_error_eV": 0.14, "barrier_standard_error_is": "from the 0.14 eV by which such a contact's cells usually scatter", "chemical_potentials_against_the_elements_eV": {"Al": -0.79, "Ga": -0.45, "As": -0.45, "V": -0.5, "Si": -0.83}, "cells": [{"contact_face": "(110)", "contact_strains_percent": [-0.9, -1.4], "area_angstrom2": 91.0, "formula": "Al25As55Ga27Si47V84", "electron_barrier_eV": 0.88, "hole_barrier_eV": 0.86, "interface_energy_J_per_m2": 1.64, "rough_electron_barriers_at_the_semiconductors_upper_and_lower_faces_from_the_field_in_its_middle_eV": [0.82, 0.95], "depth_of_the_deepest_atom_whose_bonding_differs_from_the_bulks_angstrom": 4.3, "k_mesh": [4, 2, 1], "largest_force_eV_per_angstrom": 0.079, "relaxation_settled": true, "thickest_mixed_layer_angstrom": 1.0, "contact_atoms": 131, "contact_atoms_over_3.6_angstrom_from_the_semiconductors": 96, "structure_from_the_learned_potential": {"lattice_angstrom": [[4.015, 5.667, 0.0], [-12.044, 5.667, 0.0], [2.343, -2.362, 45.09]], "species": ["Si", "Si", "Si", "V", "V", "V", "V", "V", "V", "Si", "Si", "Si", "Si", "Si", "Si", "V", "V", "V", "V", "V", "V", "Si", "Si", "Si", "V", "V", "V", "V", "V", "V", "Ga", "As", "As", "As", "Ga", "Ga", "As", "As", "Al", "As", "Al", "Al", "As", "Al", "As", "As", "As", "As", "Ga", "As", "Ga", "Ga", "Ga", "Al", "Al", "Al", "Al", "As", "As", "As", "As", "Ga", "As", "Ga", "As", "Ga", "As", "Ga", "As", "Al", "Al", "Al", "Al", "As", "As", "As", "As", "Ga", "As", "Ga", "As", "Ga", "As", "Ga", "As", "Al", "Al", "Al", "Al", "As", "As", "As", "As", "Ga", "As", "Ga", "As", "Ga", "As", "Ga", "As", "Al", "Al", "Al", "Al", "As", "As", "As", "As", "Ga", "As", "Ga", "As", "Ga", "As", "Ga", "As", "As", "As", "Al", "As", "As", "Al", "Al", "Al", "Ga", "Ga", "Ga", "As", "Ga", "As", "As", "As", "As", "As", "Al", "V", "V", "V", "V", "V", "V", "As", "Si", "Si", "V", "V", "V", "V", "V", "V", "Si", "Si", "Si", "Si", "Si", "Si", "V", "V", "V", "V", "V", "V", "Si", "Si", "Si", "V", "V", "V", "V", "V", "V", "Si", "Si", "Si", "V", "V", "V", "Si", "Si", "Si", "V", "V", "V", "V", "V", "V", "V", "V", "V", "Si", "Si", "Si", "V", "V", "V", "V", "V", "V", "Si", "Si", "Si", "Si", "Si", "Si", "V", "V", "V", "V", "V", "V", "Si", "Si", "Si", "V", "V", "V", "V", "V", "V", "Si", "Si", "Si", "V", "V", "V", "Si", "Si", "Si", "V", "V", "V", "V", "V", "V", "V", "V", "V"], "cartesian_positions_angstrom": [[-0.262, 7.559, -18.574], [-6.946, 5.701, -18.606], [2.377, 3.792, -18.527], [2.127, 6.468, -18.391], [-7.261, 8.3, -18.421], [-0.008, 4.94, -18.38], [-9.366, 6.841, -18.415], [-4.559, 4.546, -18.359], [-2.656, 8.721, -18.365], [-6.32, 10.392, -17.568], [-4.958, 8.521, -17.498], [0.381, 0.976, -17.439], [-3.668, 6.624, -17.371], [-0.944, 2.895, -17.328], [-2.279, 4.803, -17.318], [-8.031, 4.937, -16.568], [-3.338, 2.767, -16.503], [-1.388, 6.982, -16.479], [-5.961, 6.458, -16.44], [-8.574, 10.185, -16.449], [1.352, 3.016, -16.346], [0.908, 5.934, -16.274], [-8.302, 7.594, -16.148], [-5.665, 3.91, -16.007], [-10.195, 6.07, -15.622], [-6.298, 9.007, -15.587], [-3.61, 8.122, -15.495], [-0.982, 1.371, -15.418], [-0.874, 4.477, -15.329], [-3.707, 5.261, -15.101], [1.686, 4.745, -14.354], [-2.517, 2.925, -14.276], [-1.932, 6.691, -14.096], [-5.432, 7.118, -14.103], [-8.534, 4.763, -14.143], [-7.779, 10.598, -14.029], [1.009, 1.905, -13.971], [-4.109, 4.434, -12.256], [-1.878, 8.373, -12.172], [0.112, 4.55, -12.147], [-5.937, 8.318, -11.979], [-1.998, 3.226, -11.933], [-7.956, 4.096, -11.936], [1.83, 2.849, -11.85], [-8.017, 9.651, -11.859], [-1.931, 1.529, -10.117], [-2.03, 7.107, -10.067], [-10.063, 6.991, -9.99], [-4.041, 5.642, -10.093], [-6.036, 7.022, -9.952], [0.041, 5.832, -10.063], [-8.023, 5.616, -9.999], [-8.061, 11.29, -10.005], [-1.997, 8.492, -8.037], [-1.97, 2.86, -8.033], [-10.064, 8.486, -8.019], [-6.039, 8.5, -8.006], [0.025, 4.298, -8.086], [-3.998, 4.233, -8.059], [-8.061, 9.888, -8.004], [-8.036, 4.212, -8.002], [-8.029, 5.667, -6.022], [-6.022, 7.089, -6.022], [-4.015, 5.667, -6.022], [-2.007, 7.089, -6.022], [4.015, 5.667, -6.022], [-10.037, 7.089, -6.022], [-0.0, 5.667, -6.022], [-2.007, 1.422, -6.022], [-6.022, 8.5, -4.015], [-6.022, 2.833, -4.015], [2.007, 2.833, -4.015], [-2.007, 2.833, -4.015], [-8.029, 4.245, -4.015], [-4.015, 4.245, -4.015], [-8.029, 9.911, -4.015], [-0.0, 4.245, -4.015], [-8.029, 5.667, -2.007], [-6.022, 7.089, -2.007], [-4.015, 5.667, -2.007], [-2.007, 7.089, -2.007], [4.015, 5.667, -2.007], [-10.037, 7.089, -2.007], [-0.0, 5.667, -2.007], [-2.007, 1.422, -2.007], [-6.022, 8.5, -0.0], [-6.022, 2.833, -0.0], [-10.037, 8.5, -0.0], [-2.007, 2.833, -0.0], [-8.029, 4.245, 0.0], [-4.015, 4.245, 0.0], [-8.029, 9.911, 0.0], [-0.0, 4.245, 0.0], [-8.029, 5.667, 2.007], [-6.022, 7.089, 2.007], [-4.015, 5.667, 2.007], [-2.007, 7.089, 2.007], [4.015, 5.667, 2.007], [-10.037, 7.089, 2.007], [0.0, 5.667, 2.007], [-2.007, 1.422, 2.007], [-6.022, 8.5, 4.015], [-6.022, 2.833, 4.015], [-10.037, 8.5, 4.015], [-2.007, 2.833, 4.015], [-8.029, 4.245, 4.015], [-4.015, 4.245, 4.015], [-8.029, 9.911, 4.015], [-0.0, 4.245, 4.015], [-8.029, 5.667, 6.022], [-6.022, 7.089, 6.022], [-4.015, 5.667, 6.022], [-2.007, 7.089, 6.022], [4.015, 5.667, 6.022], [-10.037, 7.089, 6.022], [0.0, 5.667, 6.022], [-2.007, 1.422, 6.022], [-0.036, 4.098, 7.894], [-8.039, 9.968, 8.025], [-6.0, 3.199, 7.698], [-8.062, 4.413, 8.064], [-3.889, 4.243, 8.188], [-5.984, 8.549, 8.054], [-10.013, 8.49, 8.045], [-1.964, 2.604, 8.235], [3.12, 6.241, 9.578], [0.74, 5.27, 9.816], [-7.833, 5.998, 10.036], [-5.719, 7.224, 10.126], [-4.035, 5.448, 10.444], [-10.104, 7.571, 10.688], [-6.871, 10.045, 11.058], [-1.624, 2.73, 11.078], [-1.115, 6.143, 11.08], [-3.493, 9.516, 11.219], [2.716, 4.252, 11.233], [0.021, 0.993, 12.163], [-9.22, 5.66, 12.296], [0.095, 3.979, 12.33], [-2.652, 4.696, 12.412], [-2.595, 7.592, 12.428], [-5.369, 8.46, 12.385], [-4.647, 3.351, 13.008], [-7.303, 7.062, 13.046], [1.984, 5.404, 13.209], [-9.684, 8.227, 13.276], [-4.895, 5.992, 13.404], [-2.25, 2.241, 13.42], [-7.607, 9.697, 13.401], [-0.37, 6.408, 13.465], [-7.019, 4.496, 13.522], [0.072, 2.405, 14.26], [-10.66, 6.164, 14.256], [-3.974, 8.052, 14.384], [-2.639, 6.161, 14.392], [-1.263, 4.296, 14.38], [-5.314, 9.94, 14.362], [-3.575, 4.072, 15.316], [-1.67, 8.264, 15.324], [-8.388, 6.362, 15.312], [-6.26, 7.854, 15.318], [1.014, 4.46, 15.328], [3.157, 5.986, 15.33], [-8.668, 8.982, 15.466], [0.757, 7.095, 15.519], [-5.955, 5.254, 15.539], [-6.781, 10.343, 16.311], [-1.377, 2.766, 16.324], [-4.081, 6.561, 16.369], [-3.832, 9.57, 16.355], [-10.548, 7.656, 16.285], [-1.147, 5.791, 16.355], [-9.096, 5.855, 17.654], [0.294, 3.963, 17.665], [-2.38, 7.751, 17.672], [-7.992, 8.061, 17.674], [1.403, 6.167, 17.704], [-5.29, 4.285, 17.704], [-5.548, 8.381, 17.662], [-0.166, 0.811, 17.666], [-2.841, 4.583, 17.664], [-6.647, 6.169, 17.708], [2.742, 4.271, 17.675], [-3.949, 2.385, 17.696], [-3.839, 9.563, 19.014], [-10.525, 7.673, 19.013], [-1.153, 5.786, 19.016], [-6.764, 10.33, 19.017], [-1.402, 2.775, 19.017], [-4.084, 6.557, 19.015], [-8.644, 8.999, 19.9], [0.731, 7.114, 19.908], [-5.967, 5.223, 19.905], [-8.383, 6.357, 19.991], [0.995, 4.466, 19.996], [-1.684, 8.246, 20.0], [-6.235, 7.871, 19.999], [3.141, 5.98, 19.997], [-3.548, 4.093, 19.994], [-5.301, 9.949, 21.008], [0.059, 2.393, 21.011], [-2.619, 6.169, 21.006], [-10.65, 6.172, 21.011], [-1.277, 4.281, 21.01], [-3.96, 8.06, 21.007], [-7.574, 9.764, 22.024], [-2.207, 2.207, 22.032], [-4.894, 5.984, 22.018], [-9.721, 8.247, 22.032], [-0.346, 6.354, 22.023], [-7.046, 4.47, 22.021], [-7.315, 7.116, 22.123], [2.061, 5.228, 22.12], [-4.623, 3.336, 22.111], [-0.068, 0.89, 23.01], [-2.738, 4.666, 23.004], [-5.43, 8.445, 22.998], [-9.194, 5.786, 23.008], [0.18, 3.896, 23.01], [-2.492, 7.671, 22.994], [-10.429, 7.751, 24.368], [-1.032, 5.848, 24.359], [-7.753, 3.966, 24.348], [2.728, 4.282, 24.329], [-3.946, 2.39, 24.313], [-6.65, 6.175, 24.342], [-6.878, 10.274, 24.357], [-1.497, 2.691, 24.374], [-4.197, 6.486, 24.343], [-7.975, 8.053, 24.349], [1.407, 6.163, 24.34], [-5.3, 4.278, 24.308], [-9.214, 5.804, 25.703], [0.17, 3.885, 25.73], [-2.456, 7.673, 25.622], [-0.056, 0.907, 25.738], [-2.722, 4.645, 25.667], [-5.474, 8.447, 25.645]]}, "structure_relaxed_in_r2scan": {"lattice_angstrom": [[4.015, 5.667, 0.0], [-12.044, 5.667, 0.0], [2.355, -2.361, 45.1]], "species": ["Si", "Si", "Si", "V", "V", "V", "V", "V", "V", "Si", "Si", "Si", "Si", "Si", "Si", "V", "V", "V", "V", "V", "V", "Si", "Si", "Si", "V", "V", "V", "V", "V", "V", "Ga", "As", "As", "As", "Ga", "Ga", "As", "As", "Al", "As", "Al", "Al", "As", "Al", "As", "As", "As", "As", "Ga", "As", "Ga", "Ga", "Ga", "Al", "Al", "Al", "Al", "As", "As", "As", "As", "Ga", "As", "Ga", "As", "Ga", "As", "Ga", "As", "Al", "Al", "Al", "Al", "As", "As", "As", "As", "Ga", "As", "Ga", "As", "Ga", "As", "Ga", "As", "Al", "Al", "Al", "Al", "As", "As", "As", "As", "Ga", "As", "Ga", "As", "Ga", "As", "Ga", "As", "Al", "Al", "Al", "Al", "As", "As", "As", "As", "Ga", "As", "Ga", "As", "Ga", "As", "Ga", "As", "As", "As", "Al", "As", "As", "Al", "Al", "Al", "Ga", "Ga", "Ga", "As", "Ga", "As", "As", "As", "As", "As", "Al", "V", "V", "V", "V", "V", "V", "As", "Si", "Si", "V", "V", "V", "V", "V", "V", "Si", "Si", "Si", "Si", "Si", "Si", "V", "V", "V", "V", "V", "V", "Si", "Si", "Si", "V", "V", "V", "V", "V", "V", "Si", "Si", "Si", "V", "V", "V", "Si", "Si", "Si", "V", "V", "V", "V", "V", "V", "V", "V", "V", "Si", "Si", "Si", "V", "V", "V", "V", "V", "V", "Si", "Si", "Si", "Si", "Si", "Si", "V", "V", "V", "V", "V", "V", "Si", "Si", "Si", "V", "V", "V", "V", "V", "V", "Si", "Si", "Si", "V", "V", "V", "Si", "Si", "Si", "V", "V", "V", "V", "V", "V", "V", "V", "V"], "cartesian_positions_angstrom": [[-0.28, 7.559, -18.602], [-6.961, 5.702, -18.61], [2.374, 3.78, -18.551], [2.133, 6.449, -18.417], [-7.254, 8.295, -18.45], [-0.04, 4.946, -18.424], [-9.381, 6.838, -18.435], [-4.56, 4.526, -18.402], [-2.674, 8.732, -18.377], [-6.334, 10.384, -17.584], [-4.959, 8.512, -17.496], [0.385, 0.98, -17.469], [-3.67, 6.609, -17.41], [-0.948, 2.892, -17.385], [-2.294, 4.774, -17.352], [-8.062, 4.943, -16.551], [-3.288, 2.703, -16.533], [-1.397, 6.939, -16.484], [-5.934, 6.434, -16.45], [-8.604, 10.222, -16.455], [1.314, 3.06, -16.359], [0.958, 5.831, -16.298], [-8.313, 7.61, -16.246], [-5.644, 3.898, -16.089], [-10.18, 6.062, -15.658], [-6.32, 9.002, -15.61], [-3.573, 8.091, -15.522], [-0.956, 1.378, -15.479], [-0.919, 4.427, -15.37], [-3.661, 5.237, -15.132], [1.683, 4.732, -14.296], [-2.546, 2.862, -14.277], [-1.914, 6.702, -14.082], [-5.452, 7.145, -14.115], [-8.622, 4.797, -14.105], [-7.765, 10.624, -14.016], [1.045, 1.927, -13.988], [-4.105, 4.45, -12.217], [-1.872, 8.389, -12.174], [0.133, 4.534, -12.094], [-5.928, 8.308, -11.972], [-1.993, 3.234, -11.951], [-7.964, 4.1, -11.922], [1.858, 2.841, -11.852], [-7.996, 9.654, -11.841], [-1.929, 1.542, -10.112], [-2.029, 7.11, -10.063], [-10.054, 6.991, -9.976], [-4.043, 5.646, -10.073], [-6.038, 7.026, -9.932], [0.05, 5.843, -10.037], [-8.019, 5.62, -9.991], [-8.059, 11.299, -10.002], [-1.997, 8.497, -8.042], [-1.966, 2.863, -8.034], [-10.061, 8.492, -8.021], [-6.044, 8.511, -8.005], [0.029, 4.308, -8.073], [-3.995, 4.238, -8.044], [-8.061, 9.903, -8.0], [-8.035, 4.22, -7.995], [-8.029, 5.667, -6.022], [-6.022, 7.089, -6.022], [-4.015, 5.667, -6.022], [-2.007, 7.089, -6.022], [4.015, 5.667, -6.022], [-10.037, 7.089, -6.022], [0.0, 5.667, -6.022], [-2.007, 1.422, -6.022], [-6.022, 8.5, -4.015], [-6.022, 2.833, -4.015], [2.007, 2.833, -4.015], [-2.007, 2.833, -4.015], [-8.029, 4.245, -4.015], [-4.015, 4.245, -4.015], [-8.029, 9.911, -4.015], [0.0, 4.245, -4.015], [-8.029, 5.667, -2.007], [-6.022, 7.089, -2.007], [-4.015, 5.667, -2.007], [-2.007, 7.089, -2.007], [4.015, 5.667, -2.007], [-10.037, 7.089, -2.007], [0.0, 5.667, -2.007], [-2.007, 1.422, -2.007], [-6.022, 8.5, 0.0], [-6.022, 2.833, 0.0], [-10.037, 8.5, 0.0], [-2.007, 2.833, 0.0], [-8.029, 4.245, 0.0], [-4.015, 4.245, 0.0], [-8.029, 9.911, 0.0], [0.0, 4.245, 0.0], [-8.029, 5.667, 2.007], [-6.022, 7.089, 2.007], [-4.015, 5.667, 2.007], [-2.007, 7.089, 2.007], [4.015, 5.667, 2.007], [-10.037, 7.089, 2.007], [0.0, 5.667, 2.007], [-2.007, 1.422, 2.007], [-6.022, 8.5, 4.015], [-6.022, 2.833, 4.015], [-10.037, 8.5, 4.015], [-2.007, 2.833, 4.015], [-8.029, 4.245, 4.015], [-4.015, 4.245, 4.015], [-8.029, 9.911, 4.015], [0.0, 4.245, 4.015], [-8.029, 5.667, 6.022], [-6.022, 7.089, 6.022], [-4.015, 5.667, 6.022], [-2.007, 7.089, 6.022], [4.015, 5.667, 6.022], [-10.037, 7.089, 6.022], [0.0, 5.667, 6.022], [-2.007, 1.422, 6.022], [-0.014, 4.097, 7.909], [-8.037, 9.971, 8.008], [-5.996, 3.179, 7.73], [-8.069, 4.396, 8.047], [-3.89, 4.242, 8.171], [-6.011, 8.549, 8.046], [-9.993, 8.48, 8.06], [-1.955, 2.618, 8.26], [3.155, 6.252, 9.595], [0.762, 5.279, 9.858], [-7.871, 5.994, 9.996], [-5.78, 7.246, 10.112], [-4.118, 5.435, 10.447], [-10.056, 7.516, 10.661], [-6.92, 10.091, 11.046], [-1.64, 2.746, 11.047], [-1.128, 6.189, 11.026], [-3.486, 9.518, 11.181], [2.7, 4.188, 11.184], [-0.002, 1.026, 12.142], [-9.187, 5.585, 12.304], [0.042, 4.012, 12.324], [-2.667, 4.747, 12.421], [-2.591, 7.58, 12.447], [-5.363, 8.469, 12.397], [-4.644, 3.364, 13.105], [-7.302, 7.065, 13.109], [2.0, 5.357, 13.194], [-9.704, 8.223, 13.241], [-4.869, 5.97, 13.422], [-2.237, 2.232, 13.411], [-7.588, 9.689, 13.387], [-0.395, 6.41, 13.448], [-7.053, 4.481, 13.517], [0.071, 2.41, 14.25], [-10.661, 6.162, 14.245], [-3.98, 8.042, 14.38], [-2.635, 6.163, 14.408], [-1.272, 4.294, 14.373], [-5.322, 9.928, 14.394], [-3.559, 4.07, 15.333], [-1.685, 8.271, 15.338], [-8.4, 6.365, 15.315], [-6.256, 7.832, 15.324], [0.998, 4.463, 15.313], [3.162, 5.98, 15.31], [-8.674, 8.979, 15.456], [0.751, 7.097, 15.505], [-5.965, 5.242, 15.54], [-6.791, 10.343, 16.294], [-1.385, 2.771, 16.299], [-4.089, 6.563, 16.356], [-3.832, 9.544, 16.35], [-10.55, 7.652, 16.27], [-1.147, 5.785, 16.332], [-9.101, 5.847, 17.646], [0.291, 3.961, 17.65], [-2.381, 7.739, 17.674], [-8.004, 8.055, 17.67], [1.394, 6.168, 17.692], [-5.298, 4.282, 17.709], [-5.554, 8.377, 17.662], [-0.168, 0.815, 17.65], [-2.84, 4.59, 17.663], [-6.644, 6.163, 17.709], [2.742, 4.272, 17.665], [-3.943, 2.384, 17.689], [-3.834, 9.558, 19.016], [-10.522, 7.667, 19.012], [-1.147, 5.782, 19.028], [-6.77, 10.331, 19.015], [-1.408, 2.774, 19.014], [-4.094, 6.552, 19.028], [-8.646, 9.0, 19.886], [0.729, 7.114, 19.898], [-5.971, 5.22, 19.905], [-8.399, 6.357, 19.985], [0.98, 4.469, 19.983], [-1.696, 8.244, 19.996], [-6.226, 7.865, 19.994], [3.149, 5.974, 19.985], [-3.539, 4.088, 19.992], [-5.303, 9.945, 20.994], [0.056, 2.388, 20.995], [-2.62, 6.166, 21.002], [-10.654, 6.167, 21.003], [-1.279, 4.276, 21.007], [-3.96, 8.057, 21.005], [-7.563, 9.755, 22.012], [-2.199, 2.197, 22.019], [-4.884, 5.981, 22.016], [-9.731, 8.248, 22.016], [-0.357, 6.355, 22.018], [-7.061, 4.472, 22.016], [-7.312, 7.114, 22.115], [2.06, 5.224, 22.108], [-4.628, 3.337, 22.107], [-0.076, 0.884, 22.983], [-2.746, 4.662, 22.983], [-5.434, 8.444, 22.978], [-9.185, 5.778, 22.981], [0.186, 3.887, 22.985], [-2.488, 7.67, 22.98], [-10.431, 7.739, 24.346], [-1.039, 5.846, 24.356], [-7.75, 3.956, 24.341], [2.721, 4.277, 24.315], [-3.956, 2.389, 24.303], [-6.647, 6.168, 24.321], [-6.88, 10.279, 24.341], [-1.502, 2.699, 24.355], [-4.187, 6.481, 24.335], [-7.968, 8.051, 24.338], [1.411, 6.163, 24.32], [-5.292, 4.274, 24.308], [-9.206, 5.788, 25.69], [0.166, 3.877, 25.732], [-2.455, 7.657, 25.637], [-0.058, 0.906, 25.733], [-2.728, 4.655, 25.672], [-5.473, 8.454, 25.648]]}}], "notes_on_the_results": {"notes": ["the search could add or remove atoms at the chemical potentials given, as if from a reservoir, and the interface energy includes what that gained; had the two crystals been their only source, with pure elements left over or the alloy's proportions shifted, the same cells would give 2.01 J/m², or less if those elements reacted in turn"]}, "run_times": ["structure search with the learned potential PET-MAD (238 atoms): 1,467 s on 16 vCPUs (AMD EPYC).", "r²SCAN relaxation of a contact's cell in our DFT code (238 atoms): 225 s on 32 vCPUs (AMD EPYC).", "r²SCAN single point of a contact's cell in our DFT code (238 atoms): 102 s on 32 vCPUs (AMD EPYC).", "r²SCAN single point of the bulk semiconductor in our DFT code (4 atoms): 3 s on 16 vCPUs (AMD EPYC).", "r²SCAN single points of the bulk references in our DFT code, 5 runs (1 to 16 atoms): 3 to 33 s each on 8 vCPUs (AMD EPYC, Intel Xeon).", "r²SCAN single points of the bulk references in our DFT code, 2 runs (1 to 2 atoms): 4 to 5 s each on 16 vCPUs (AMD EPYC)."]}